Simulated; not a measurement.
{"material": "amorphous SiO₂/largely crystalline HfO₂ with an oxide layer of 50% Al and 50% Ga", "family": "dipole layers between amorphous silica and largely crystalline hafnia", "design": {"dopant": "Ga", "codopant": "Al", "share": 50}, "added_cations_1e14_per_cm2": {"Al": 3.63, "Ga": 3.63}, "method": "Learned potentials made this structure. NEP89 quenched the two films, and PET-MAD relaxed them, and then, with every mass set to 25 u, melted the middle of the stack at 5000 K, held it at 3200 K for 4.5 ps, cooled it to 1400 K in 9 ps and then to 100 K, and relaxed it. r²SCAN at 500 eV (PAW, Γ point, dipole correction) then relaxed it for up to 12 steps, towards 0.12 eV/Å. Atoms tagged 0 stayed where the potentials put them, and those tagged 2 moved as one body. The undoped stacks' and crystalline oxides' values were calculated beforehand in the DFT code, with the same PAW files. A threshold shift is the vacuum step of a blank, which is the same stack with a layer of HfO₂, less this stack's.", "check_against_measurements": "This method missed its check: for six elements, differences between mean shifts were 0.32 V off, where 0.25 was allowed and predicting no change gives 0.44. That supports a large change's direction, and not its size. The other quantities are unchecked. Measured with Al alone, in other stacks: +40 mV for each 10¹⁴/cm² (Suarez-Segovia et al., IEEE Electron Device Letters), and +0.12 V for 0.56 nm of its oxide (Zheng et al., IEEE Transactions on Electron Devices, 2022). No measured shift was compared for Ga.", "limits": "There is no silicon channel, gate metal or fixed charge, and the layer was put at the interface by hand. The potentials have no explicit long-range electrostatics. PET-MAD's energies favour large dipoles more than r²SCAN's do, so it probably exaggerates differences between layers. The slab's free faces can set its gap. The melt's height is fixed by an assumed volume for each oxide, which the added thickness mostly repeats.", "note": "This is one small glass. Its step scatters from glass to glass by 0.6 to 1.2 V, depending on the layer, so only the mean of many is a prediction. A state's shares are as the DFT code divides it among the atoms, and another division would give other shares.", "zero_of_the_shifts": "The blank only adds HfO₂ to HfO₂, which should shift nothing, yet its vacuum step lies 0.26 ± 0.05 V from that of the stack with no layer, for an unknown cause. So the zero of these shifts is unsure by about that much, and those from the blank were mostly more negative than the measured ones.", "threshold_shift_of_all_cells_V": {"mean": 0.173, "standard_error": 0.076, "cells": 128, "mean_from_the_stack_with_no_layer": 0.437}, "r2SCAN": {"vacuum_step_hafnia_less_silica_eV": -0.77, "slab_gap_eV": 3.566, "highest_filled_state_shares": {"O": 0.96, "Si": 0.0, "Hf": 0.04, "Ga": 0.0, "Al": 0.0}, "lowest_empty_state_shares": {"O": 0.54, "Si": 0.02, "Hf": 0.27, "Ga": 0.13, "Al": 0.03}, "threshold_shift_V": -0.257, "largest_force_left_eV_per_angstrom": 0.118, "dopants": {"Al": {"effective_coordination_number": 3.87, "oxygen_bond_angstrom": 1.765, "share_of_its_oxygens_on_Si": 0.47, "share_of_its_oxygens_on_Hf": 0.47}, "Ga": {"effective_coordination_number": 4.29, "oxygen_bond_angstrom": 1.873, "share_of_its_oxygens_on_Si": 0.08, "share_of_its_oxygens_on_Hf": 0.85}}, "Si_O_Si_bridges": 41, "oxygens_on_one_Si": 14, "O_O_bonds": 0}, "structure_from_the_learned_potentials": {"cell_angstrom": [10.5, 10.5, 28.0], "elements": "O Si O Si O O O O O O Si O Si O O O O Si O Si O O O Si O O Si O O O O Si Si Si O O Si O Si O O O O O O O Si Si Si O Si O Si Si O Si O O O O Si O Si Si O O O O O O Si O O Hf O O O O O O O Hf O O Hf O O Hf Hf Hf Hf O O O O O Hf O O O O O Hf O Hf Hf Hf O Hf O Hf Hf O O O Hf O Hf Hf O O O O Hf O O O O O O Hf O O Hf O O Hf O O Hf Hf O O O O O O Ga O O O Al O O Ga Al O Ga Al O O Al Ga O", "tags": "10001100010110110101101110011001111100011100111000100111100001000000010011211212221112221112221121211221212112211211211221221222211222112112221111111111111111111111", "positions_angstrom": [[7.322, 0.979, 14.377], [8.499, 0.38, 6.253], [6.005, 5.307, 7.845], [9.253, 5.872, 6.788], [6.604, 1.983, 11.89], [6.97, 3.64, 9.742], [2.183, 1.842, 8.034], [8.112, 10.235, 7.696], [0.698, 2.908, 6.114], [5.096, 7.263, 10.73], [9.8, 2.844, 6.961], [6.111, 9.221, 9.408], [1.02, 2.134, 9.128], [5.594, 0.103, 7.227], [10.255, 4.737, 12.779], [8.828, 8.891, 14.24], [1.512, 9.627, 7.702], [6.435, 8.243, 10.66], [10.091, 1.973, 8.297], [9.316, 7.197, 9.607], [1.559, 3.607, 9.632], [7.318, 10.379, 5.241], [6.967, 1.095, 9.466], [2.93, 4.323, 10.198], [4.053, 6.512, 14.854], [7.854, 5.862, 5.956], [1.434, 7.113, 5.939], [2.41, 7.276, 11.681], [2.953, 8.467, 9.622], [1.994, 0.681, 5.673], [9.397, 4.352, 7.327], [1.059, 8.169, 11.408], [10.304, 1.634, 11.655], [9.623, 5.989, 12.021], [8.232, 6.274, 12.767], [4.367, 3.786, 9.617], [5.011, 2.874, 6.038], [5.503, 6.865, 5.738], [4.252, 7.87, 5.746], [6.67, 8.718, 12.189], [3.052, 5.865, 9.653], [0.737, 1.154, 10.378], [9.069, 6.907, 8.052], [4.816, 9.271, 5.03], [0.117, 8.148, 10.055], [0.006, 7.368, 12.484], [6.532, 2.224, 13.484], [2.5, 8.381, 8.094], [2.096, 2.129, 6.429], [8.59, 2.023, 6.231], [3.504, 7.169, 10.463], [5.71, 4.23, 5.457], [5.738, 3.947, 8.722], [5.409, 7.002, 15.579], [7.112, 3.68, 13.825], [7.427, 2.251, 10.5], [7.902, 7.653, 10.223], [1.685, 7.072, 7.558], [0.053, 6.23, 5.82], [9.991, 10.393, 5.947], [1.025, 9.971, 6.172], [9.694, 3.049, 17.673], [6.66, 10.376, 8.409], [6.28, 5.552, 6.244], [3.852, 8.416, 7.213], [5.303, 1.534, 5.156], [3.381, 3.003, 6.004], [5.571, 2.79, 7.583], [1.128, 8.597, 5.344], [0.956, 0.297, 14.845], [5.718, 0.02, 5.604], [2.946, 6.941, 5.253], [1.209, 2.87, 19.236], [8.238, 9.393, 17.504], [6.228, 9.178, 21.15], [3.002, 4.629, 17.087], [10.035, 8.334, 16.973], [6.225, 3.931, 21.152], [9.603, 0.589, 12.672], [7.978, 3.605, 22.962], [7.978, 8.856, 22.963], [4.476, 5.045, 21.445], [3.503, 10.307, 14.513], [0.838, 0.182, 19.303], [9.691, 1.31, 18.831], [9.726, 9.179, 21.147], [0.984, 1.163, 22.91], [7.976, 10.294, 21.437], [9.45, 0.834, 14.632], [2.517, 1.285, 18.847], [8.78, 4.534, 14.402], [9.73, 1.204, 20.956], [4.478, 1.163, 22.909], [2.724, 3.932, 21.152], [7.705, 2.071, 18.923], [9.766, 6.352, 14.978], [4.478, 10.293, 21.438], [1.766, 4.638, 14.528], [0.975, 3.603, 22.97], [8.371, 10.158, 19.246], [5.357, 8.258, 18.824], [6.227, 6.455, 20.96], [2.726, 7.709, 22.542], [7.8, 5.137, 19.242], [2.726, 2.456, 22.537], [5.492, 0.251, 15.232], [9.727, 2.458, 22.538], [1.947, 2.136, 16.868], [7.821, 3.798, 17.858], [0.972, 8.856, 22.964], [0.977, 5.043, 21.444], [1.067, 3.773, 17.519], [4.342, 0.814, 16.752], [2.729, 1.209, 20.95], [7.888, 7.383, 17.708], [2.389, 6.007, 15.749], [4.472, 3.603, 22.966], [6.255, 6.552, 18.836], [4.146, 9.112, 17.627], [9.73, 3.928, 21.151], [7.97, 1.166, 22.907], [0.559, 5.705, 17.2], [0.983, 6.415, 22.914], [0.975, 10.295, 21.437], [5.941, 3.228, 17.387], [2.731, 6.459, 20.958], [2.725, 9.183, 21.155], [9.726, 6.455, 20.96], [7.978, 6.415, 22.915], [6.597, 0.065, 17.091], [5.783, 1.442, 18.573], [6.225, 1.205, 20.951], [4.478, 8.852, 22.963], [6.228, 7.707, 22.542], [2.749, 7.655, 17.197], [4.098, 2.616, 18.854], [9.727, 7.711, 22.539], [4.785, 5.221, 19.271], [9.555, 2.776, 14.823], [6.225, 2.458, 22.535], [7.979, 5.045, 21.442], [4.477, 6.412, 22.919], [1.384, 8.133, 14.848], [4.292, 0.058, 19.209], [6.7, 7.044, 14.666], [2.759, 4.348, 11.794], [5.546, 6.097, 16.93], [9.374, 6.502, 16.842], [9.002, 2.389, 10.922], [9.399, 0.444, 16.864], [9.686, 5.831, 10.435], [1.466, 4.0, 12.916], [2.266, 10.133, 17.304], [5.195, 8.659, 15.922], [1.985, 9.657, 13.765], [4.46, 4.146, 17.952], [5.093, 1.889, 14.138], [1.258, 8.69, 16.812], [7.561, 7.853, 13.416], [0.846, 2.437, 12.573], [8.304, 4.946, 16.32], [10.217, 7.836, 14.271], [2.525, 0.826, 15.795], [1.37, 9.573, 12.099]]}, "structure_after_r2SCAN": {"cell_angstrom": [10.5, 10.5, 28.0], "elements": "O Si O Si O O O O O O Si O Si O O O O Si O Si O O O Si O O Si O O O O Si Si Si O O Si O Si O O O O O O O Si Si Si O Si O Si Si O Si O O O O Si O Si Si O O O O O O Si O O Hf O O O O O O O Hf O O Hf O O Hf Hf Hf Hf O O O O O Hf O O O O O Hf O Hf Hf Hf O Hf O Hf Hf O O O Hf O Hf Hf O O O O Hf O O O O O O Hf O O Hf O O Hf O O Hf Hf O O O O O O Ga O O O Al O O Ga Al O Ga Al O O Al Ga O", "tags": "10001100010110110101101110011001111100011100111000100111100001000000010011211212221112221112221121211221212112211211211221221222211222112112221111111111111111111111", "positions_angstrom": [[7.153, 0.905, 14.337], [8.499, 0.38, 6.253], [6.005, 5.307, 7.845], [9.253, 5.872, 6.788], [6.537, 1.948, 11.851], [6.962, 3.636, 9.745], [2.183, 1.842, 8.034], [8.112, 10.235, 7.696], [0.698, 2.908, 6.114], [5.031, 7.229, 10.692], [9.8, 2.844, 6.961], [6.1, 9.206, 9.383], [1.012, 2.102, 9.133], [5.594, 0.103, 7.227], [10.136, 4.635, 12.749], [8.667, 8.791, 14.206], [1.512, 9.627, 7.702], [6.371, 8.204, 10.624], [10.091, 1.973, 8.297], [9.257, 7.149, 9.614], [1.54, 3.57, 9.641], [7.318, 10.379, 5.241], [6.946, 1.092, 9.452], [2.903, 4.296, 10.214], [3.844, 6.433, 14.777], [7.854, 5.862, 5.956], [1.434, 7.113, 5.939], [2.339, 7.253, 11.684], [2.926, 8.451, 9.624], [1.994, 0.681, 5.673], [9.397, 4.352, 7.327], [0.954, 8.095, 11.429], [10.244, 1.562, 11.641], [9.523, 5.898, 12.002], [8.111, 6.187, 12.701], [4.361, 3.811, 9.622], [5.011, 2.874, 6.038], [5.503, 6.865, 5.738], [4.252, 7.87, 5.746], [6.585, 8.675, 12.15], [2.967, 5.84, 9.667], [0.696, 1.106, 10.364], [9.069, 6.907, 8.052], [4.816, 9.271, 5.03], [0.047, 8.098, 10.065], [-0.09, 7.268, 12.489], [6.378, 2.147, 13.443], [2.5, 8.381, 8.094], [2.096, 2.129, 6.429], [8.59, 2.023, 6.231], [3.434, 7.144, 10.466], [5.71, 4.23, 5.457], [5.738, 3.947, 8.722], [5.218, 6.905, 15.48], [6.935, 3.605, 13.823], [7.395, 2.237, 10.495], [7.828, 7.579, 10.206], [1.685, 7.072, 7.558], [0.053, 6.23, 5.82], [9.991, 10.393, 5.947], [1.025, 9.971, 6.172], [9.435, 2.896, 17.602], [6.66, 10.376, 8.409], [6.28, 5.552, 6.244], [3.852, 8.416, 7.213], [5.303, 1.534, 5.156], [3.381, 3.003, 6.004], [5.571, 2.79, 7.583], [1.128, 8.597, 5.344], [0.777, 0.195, 14.819], [5.718, 0.02, 5.604], [2.946, 6.941, 5.253], [0.944, 2.754, 19.159], [7.976, 9.255, 17.426], [5.939, 9.03, 21.072], [2.772, 4.481, 17.047], [9.83, 8.23, 16.921], [5.937, 3.783, 21.073], [9.493, 0.521, 12.629], [7.69, 3.457, 22.884], [7.689, 8.708, 22.885], [4.187, 4.898, 21.367], [3.336, 10.218, 14.452], [0.567, 0.046, 19.216], [9.42, 1.178, 18.763], [9.438, 9.031, 21.069], [0.696, 1.015, 22.832], [7.688, 10.146, 21.359], [9.279, 0.737, 14.595], [2.251, 1.156, 18.79], [8.62, 4.437, 14.36], [9.441, 1.057, 20.878], [4.19, 1.015, 22.831], [2.435, 3.784, 21.074], [7.458, 1.969, 18.891], [9.574, 6.256, 14.942], [4.189, 10.145, 21.36], [1.593, 4.548, 14.516], [0.686, 3.455, 22.892], [8.089, 10.021, 19.162], [5.242, 8.182, 18.708], [5.938, 6.307, 20.882], [2.438, 7.561, 22.464], [7.534, 4.993, 19.159], [2.438, 2.308, 22.459], [5.284, 0.174, 15.16], [9.438, 2.311, 22.46], [1.702, 2.015, 16.821], [7.57, 3.662, 17.775], [0.684, 8.708, 22.886], [0.688, 4.896, 21.366], [0.8, 3.645, 17.44], [4.125, 0.736, 16.669], [2.441, 1.061, 20.872], [7.682, 7.247, 17.642], [2.229, 5.902, 15.742], [4.184, 3.455, 22.888], [6.009, 6.413, 18.76], [3.978, 9.007, 17.552], [9.441, 3.78, 21.073], [7.681, 1.018, 22.829], [0.353, 5.601, 17.165], [0.694, 6.268, 22.836], [0.687, 10.147, 21.358], [5.687, 3.098, 17.341], [2.443, 6.311, 20.879], [2.437, 9.036, 21.077], [9.438, 6.307, 20.882], [7.69, 6.267, 22.837], [6.346, -0.031, 17.039], [5.549, 1.316, 18.548], [5.936, 1.058, 20.873], [4.189, 8.705, 22.885], [5.939, 7.559, 22.464], [2.578, 7.542, 17.181], [3.855, 2.467, 18.834], [9.438, 7.563, 22.461], [4.518, 5.107, 19.184], [9.402, 2.68, 14.778], [5.936, 2.31, 22.457], [7.69, 4.897, 21.364], [4.188, 6.264, 22.841], [1.214, 8.037, 14.851], [4.038, -0.078, 19.136], [6.513, 6.919, 14.568], [2.681, 4.305, 11.806], [5.339, 6.016, 16.839], [9.173, 6.388, 16.808], [8.965, 2.362, 10.919], [9.13, 0.307, 16.779], [9.622, 5.769, 10.414], [1.362, 3.924, 12.9], [2.072, 10.018, 17.245], [5.023, 8.562, 15.824], [1.811, 9.546, 13.768], [4.198, 3.968, 17.927], [4.918, 1.796, 14.032], [1.065, 8.56, 16.828], [7.42, 7.751, 13.369], [0.787, 2.344, 12.574], [8.117, 4.824, 16.262], [10.055, 7.744, 14.28], [2.345, 0.733, 15.753], [1.223, 9.51, 12.096]]}, "run_times": ["melt and quench of 2 cells with the learned potential PET-MAD, 64 runs (164 atoms): 2,013 to 5,082 s each on 4 vCPUs (AMD EPYC, Intel Xeon).", "r²SCAN relaxation, 128 runs (164 atoms): 107 to 628 s each on 16 vCPUs (AMD EPYC, Intel Xeon).", "HSE06 single point, 4 runs (164 atoms): 346 to 918 s each on 16 vCPUs (AMD EPYC, Intel Xeon)."]}